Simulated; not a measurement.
{"formula": "ScCo3B2", "space_group": "P6/mmm", "property": "surface energy and work function", "of": {"face": "(0 0 0 1)", "termination": "half a plane of ScB2, with 3 Co at 1.45 Å beneath it as cut"}, "method": {"name": "r²SCAN on a slab", "program": "dft", "known_error": "In our r²SCAN tests on four faces of Fe and Ni, work functions were 0.25 to 1.0 eV too low, and Fe's mean surface energy matched measurement; other magnets' are untested."}, "notes": ["Those differ slightly, which adds to the error of any difference between the runs, and can by itself fail a check.", "The slab was started in the crystal's magnetic order, and no other was tried at the face.", "The surface stress is rough: in our test on one face of a metal, it went from 0.8 to 1.9 N/m with the mesh and the thickness.", "The moments are sizes, for each element's outermost atoms, however deep those lie. Each is within a sphere whose radius is about 0.4 of its atom's shortest bond, so a change in that bond at the face changes the value by that alone.", "The cut leaves half of one plane on each side, and a face that ends in a whole plane can have very different values.", "The cut breaks 28.7 Co–B (2.02 to 2.03 Å), 28.7 Sc–Co (2.85 Å), 9.6 Sc–B (2.84 Å) and 4.8 Sc–Sc (2.89 Å) bonds per nm², for the two new faces together.", "The slab is bare and stoichiometric. A learned potential (PET-OMat) chose its cut and starting positions, from which r²SCAN relaxed it. A reconstruction may have been missed, and no other thickness was tried.", "The remaining notes are on the crystal's structure and ground state.", "r²SCAN puts the magnetic metals Cr, Fe and Co too low in energy beside many of their compounds, so one that has been made can seem unstable, most of all where that element is among its competing phases.", "r²SCAN can give a metal moments that are too large, or that the real one lacks, and can choose the wrong order."], "structure": {"cell": {"a": 4.917, "c": 2.892}, "sites": [["Sc", "1a", 0, 0, 0], ["Co", "3g", 0.5, 0, 0.5], ["B", "2c", "1/3", "2/3", 0]], "relaxed_in": "r²SCAN", "starting_structure": "a measured one from the Crystallography Open Database", "slab": {"atoms": 48, "thickness_A": 11.6, "surface_cell": {"a": 4.92, "b": 8.52, "gamma": 90.0}}}, "values": {"surface_energy_J_per_m2": 3.23, "work_function_eV": 3.61, "tensile_surface_stress_averaged_over_directions_N_per_m": 0.0, "outer_atoms_move_out_from_slab_middle_A": {"Sc": -0.08, "B": -0.28}, "moment_within_spheres_of_topmost_atoms_μB": {"Co": {"least": 0.26, "greatest": 1.18}}, "their_moment_within_spheres_in_the_crystal_μB": {"Co": 0.54}}, "ground_state": {"method": "r²SCAN", "program": "dft", "energy_above_hull_meV_per_atom": 7, "magnetic_order": "antiferromagnetic"}, "notes_on_the_results": {"notes": ["Another cut of this face gives 3.1 J/m², as the mean of its two sides."]}, "run_times": {"this_property": ["The learned potential PET-OMat, first guess at the structure, which DFT may not use (12 atoms): 9 s on 4 vCPUs (Intel Xeon).", "The learned potential PET-OMat, screening and relaxations of candidate slabs, 4 runs: from 64 s (at most 96 atoms, 1 face) to 3.8 min (at most 96 atoms, 10 faces) on 16 vCPUs, summing to 7.6 min.", "r²SCAN relaxation in a fixed cell, 2 runs (48 atoms, spin-polarised, cell with vacuum): 4.1 min (40 k-points, 5 steps) and 5.4 min (56 k-points, 6 steps) on 16 vCPUs (AMD EPYC).", "r²SCAN single point, 7 runs (spin-polarised): from 35 s (12 atoms, 1,771 k-points) to 5.5 min (48 atoms, 110 k-points, cell with vacuum) on 16 vCPUs (AMD EPYC), summing to 21 min.", "r²SCAN relaxation in a fixed cell, 2 runs (spin-polarised, cell with vacuum): 35 min (48 atoms, 40 k-points, 8 steps) and 88 min (72 atoms, 35 k-points, 7 steps) on 16 vCPUs (AMD EPYC).", "Together these used 43 vCPU-hours.", "These runs were for 4 cuts of its faces together."]}}